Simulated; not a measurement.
{"formula": "AgRuF7", "space_group": "P2_1/c", "property": "altermagnetism and spin splitting", "method": {"name": "r²SCAN+rVV10", "program": "dft", "known_error": "Its classing of a given order agreed with a second analysis for all 137 antiferromagnets in our tests, so it is as sure as the calculated order and structure."}, "notes": ["The remaining notes are on the crystal's structure and ground state.", "A non-collinear magnetic order, of which none was calculated, may be lower.", "Without a U, the gap in r²SCAN+rVV10 of a compound with moments on an open d shell can be several times too narrow.", "r²SCAN+rVV10 can choose the wrong magnetic order, or give one to a crystal that really has none."], "caution": "The crystal's structure or ground state is in some doubt; see the notes after the results.", "values": {"is_altermagnet": false, "largest_spin_moment_within_a_sphere_μB": 1.54, "best_other_order_less_best_altermagnet_meV_per_magnetic_atom": -2.3}, "structure": {"cell": {"a": 8.362, "b": 5.349, "c": 11.865, "beta": 112.99}, "sites": [["Ag", "4e", 0.1552, 0.1882, 0.2215], ["Ru", "4e", 0.2868, 0.6943, 0.0563], ["F", "4e", 0.0251, 0.6212, 0.7349], ["F", "4e", 0.0486, 0.7438, 0.4973], ["F", "4e", 0.2741, 0.5267, 0.1957], ["F", "4e", 0.2443, 0.1023, 0.4713], ["F", "4e", 0.3238, -0.0036, 0.1491], ["F", "4e", 0.3053, 0.6311, 0.4294], ["F", "4e", 0.4761, 0.1359, 0.3781]], "relaxed_in": "r²SCAN+rVV10", "starting_structure": "a measured one from the Crystallography Open Database"}, "ground_state": {"method": "r²SCAN+rVV10", "program": "dft", "energy_above_hull_meV_per_atom": 0, "magnetic_order": "antiferromagnetic"}, "notes_on_the_results": {"notes": ["In the calculated order, spins are opposed in all of the Ru–Ru pairs at 4.75 Å and in all at 4.91 Å. The real crystal's pattern can be another.", "It isn't an altermagnet, since an inversion takes one spin's atoms to the other's, which makes the two spins' bands the same at every k-point. Of the orders that were searched, the best altermagnet lies 2.3 meV per Ru higher. That compares the best order of each sort on the structure and k-points of the search's rougher runs, and so leaves out what each gains by relaxing.", "The remaining notes are on the crystal's structure and ground state.", "Its volume ends 6% smaller than in the measured structure from which it began. The calculation leaves out thermal and zero-point expansion.", "The ground state leaves out spin–orbit coupling, which is strong on Ru, and can change or remove the moments, and with them the order and any gap."]}}